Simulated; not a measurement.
{"material": "amorphous SiO₂/largely crystalline HfO₂ with an oxide layer of 75% Na and 25% Ti", "family": "dipole layers between amorphous silica and largely crystalline hafnia", "design": {"dopant": "Ti", "codopant": "Na", "share": 75}, "added_cations_1e14_per_cm2": {"Na": 5.44, "Ti": 1.81}, "method": "Learned potentials made this structure. NEP89 quenched the two films, and PET-MAD relaxed them, and then, with every mass set to 25 u, melted the middle of the stack at 5000 K, held it at 3200 K for 4.5 ps, cooled it to 1400 K in 9 ps and then to 100 K, and relaxed it. r²SCAN at 500 eV (PAW, Γ point, dipole correction) then relaxed it for up to 12 steps, towards 0.12 eV/Å. Atoms tagged 0 stayed where the potentials put them, and those tagged 2 moved as one body. The undoped stacks' and crystalline oxides' values were calculated beforehand in the DFT code, with the same PAW files. A threshold shift is the vacuum step of a blank, which is the same stack with a layer of HfO₂, less this stack's.", "check_against_measurements": "This method missed its check: for six elements, differences between mean shifts were 0.32 V off, where 0.25 was allowed and predicting no change gives 0.44. That supports a large change's direction, and not its size. The other quantities are unchecked. No measured shift was compared for Na. Measured with Ti alone, in other stacks: about +0.25 V for 1 nm of its oxide (Maeng et al., Applied Physics Letters 96, 082905, 2010).", "limits": "There is no silicon channel, gate metal or fixed charge, and the layer was put at the interface by hand. The potentials have no explicit long-range electrostatics. PET-MAD's energies favour large dipoles more than r²SCAN's do, so it probably exaggerates differences between layers. The slab's free faces can set its gap. The melt's height is fixed by an assumed volume for each oxide, which the added thickness mostly repeats.", "note": "This is one small glass. Its step scatters from glass to glass by 0.6 to 1.2 V, depending on the layer, so only the mean of many is a prediction. A state's shares are as the DFT code divides it among the atoms, and another division would give other shares.", "zero_of_the_shifts": "The blank only adds HfO₂ to HfO₂, which should shift nothing, yet its vacuum step lies 0.26 ± 0.05 V from that of the stack with no layer, for an unknown cause. So the zero of these shifts is unsure by about that much, and those from the blank were mostly more negative than the measured ones.", "threshold_shift_of_all_cells_V": {"mean": -1.309, "standard_error": 0.075, "cells": 128, "mean_from_the_stack_with_no_layer": -1.045}, "r2SCAN": {"vacuum_step_hafnia_less_silica_eV": -0.627, "slab_gap_eV": 3.471, "highest_filled_state_shares": {"Si": 0.05, "O": 0.94, "Hf": 0.0, "Ti": 0.0, "Na": 0.02}, "lowest_empty_state_shares": {"Si": 0.01, "O": 0.24, "Hf": 0.05, "Ti": 0.7, "Na": 0.01}, "threshold_shift_V": -1.239, "largest_force_left_eV_per_angstrom": 0.086, "dopants": {"Na": {"effective_coordination_number": 3.83, "oxygen_bond_angstrom": 2.386, "share_of_its_oxygens_on_Si": 0.7, "share_of_its_oxygens_on_Hf": 0.3}, "Ti": {"effective_coordination_number": 3.75, "oxygen_bond_angstrom": 1.825, "share_of_its_oxygens_on_Si": 0.38, "share_of_its_oxygens_on_Hf": 0.62}}, "Si_O_Si_bridges": 43, "oxygens_on_one_Si": 10, "O_O_bonds": 0}, "structure_from_the_learned_potentials": {"cell_angstrom": [10.5, 10.5, 28.0], "elements": "Si O O O O Si O Si O O O O O O O O Si O O O O Si Si O Si Si Si Si O O O O O O O O O Si O O O Si Si O O O Si O Si Si Si Si O O Si O O O O O O O Si Si O O Si Si O Si O O O O O O O Hf O O O O O O Hf Hf Hf Hf Hf Hf Hf O O Hf Hf Hf Hf Hf Hf Hf Hf Hf Hf O O O O O Hf O O O Hf O O Hf O O O O O O O O O O O O O Hf O O Hf O O O O O Hf O O O O O O O O Ti O Na O O Na Na Na Na Ti O Na", "tags": "000001100110010111111111100010001000000110111110011101001001010011111110221112121112121112222121111112212212211121221112221222122211222211122112111111111111111", "positions_angstrom": [[9.438, 1.567, 7.173], [3.667, 6.087, 7.333], [10.252, 8.343, 5.553], [7.912, 2.169, 7.326], [0.241, 3.894, 8.454], [2.423, 5.888, 14.194], [2.512, 9.088, 15.243], [0.986, 3.529, 7.081], [6.335, 0.138, 7.088], [6.095, 3.918, 13.484], [4.072, 0.632, 10.966], [3.45, 8.221, 8.856], [4.907, 9.695, 5.196], [1.262, 2.081, 10.348], [9.073, 8.654, 8.052], [3.774, 5.982, 11.21], [2.348, 5.23, 11.416], [6.407, 10.168, 10.444], [1.508, 5.514, 10.048], [3.685, 9.55, 12.978], [3.221, 4.492, 14.384], [5.317, 6.285, 10.862], [6.554, 3.59, 11.99], [3.468, 7.084, 13.835], [10.5, 5.141, 9.521], [6.342, 1.71, 7.443], [2.511, 9.424, 8.266], [1.383, 8.343, 5.756], [1.532, 6.368, 15.459], [2.467, 2.821, 7.204], [5.47, 8.047, 7.136], [5.261, 2.635, 6.627], [8.108, 3.094, 11.906], [9.355, 0.16, 6.393], [1.267, 4.969, 6.407], [10.402, 2.577, 6.317], [9.43, 6.233, 8.793], [3.481, 10.419, 5.608], [10.253, 1.352, 8.567], [1.74, 10.211, 9.415], [5.43, 6.422, 9.216], [2.72, 5.62, 6.086], [3.777, 8.596, 14.324], [9.7, 4.756, 10.894], [5.753, 1.746, 8.953], [5.759, 7.699, 11.482], [1.496, 2.475, 11.87], [7.583, 8.795, 5.808], [6.082, 9.27, 6.272], [5.557, 1.044, 10.407], [3.625, 0.62, 12.546], [9.374, 7.809, 9.415], [2.229, 6.995, 5.322], [10.116, 0.137, 11.046], [9.071, 9.065, 6.464], [2.196, 9.582, 5.038], [0.151, 3.004, 12.632], [1.453, 8.596, 7.362], [3.56, 4.339, 5.42], [7.964, 7.971, 10.253], [3.37, 10.364, 7.248], [0.137, 7.944, 10.321], [4.518, 7.212, 8.145], [3.714, 2.834, 6.107], [7.635, 9.31, 12.599], [6.286, 4.978, 11.103], [6.98, 8.836, 11.254], [9.396, 4.019, 12.338], [2.097, 1.194, 12.677], [0.475, 0.725, 9.887], [5.854, 2.321, 11.34], [3.457, 1.497, 5.177], [0.385, 9.915, 20.936], [3.889, 2.141, 21.144], [7.132, 8.555, 17.126], [2.034, 3.467, 19.277], [8.608, 2.514, 15.262], [7.388, 0.668, 22.525], [10.025, 9.474, 14.458], [7.384, 9.914, 20.938], [0.447, 1.086, 16.141], [5.789, 3.518, 19.306], [2.912, 2.041, 15.657], [5.636, 7.075, 22.956], [7.554, 4.958, 18.875], [3.887, 0.667, 22.523], [9.277, 2.264, 17.129], [7.254, 9.783, 18.676], [2.266, 7.328, 17.089], [2.136, 8.506, 21.42], [9.137, 3.259, 21.44], [9.135, 4.633, 22.909], [2.138, 1.818, 22.96], [7.431, 4.128, 15.026], [5.637, 8.505, 21.42], [0.471, 9.912, 18.832], [1.948, 2.22, 17.452], [5.905, 2.343, 17.671], [5.657, 7.172, 16.709], [3.909, 4.862, 18.652], [3.897, 9.73, 18.846], [7.386, 5.925, 22.535], [3.886, 5.926, 22.534], [2.102, 8.654, 19.318], [9.136, 7.074, 22.955], [5.635, 9.88, 22.887], [5.325, 0.545, 18.296], [2.134, 4.633, 22.909], [5.637, 3.257, 21.441], [3.908, 3.157, 17.664], [3.943, 8.389, 17.402], [10.468, 1.26, 18.516], [0.386, 5.924, 22.533], [1.968, 5.97, 18.55], [3.884, 4.665, 20.955], [0.387, 0.668, 22.523], [7.697, 1.08, 17.761], [5.66, 8.731, 19.392], [9.227, 5.984, 18.476], [0.385, 4.666, 20.954], [5.636, 4.633, 22.909], [7.387, 4.667, 20.954], [3.894, 5.957, 16.89], [0.387, 2.143, 21.145], [9.139, 9.878, 22.888], [2.135, 7.074, 22.954], [2.4, 0.477, 18.28], [3.886, 7.389, 21.138], [0.385, 7.388, 21.137], [9.137, 8.504, 21.42], [9.133, 3.507, 19.326], [7.586, 3.714, 17.269], [2.138, 3.257, 21.44], [9.137, 1.817, 22.962], [7.386, 7.388, 21.137], [7.388, 2.143, 21.146], [0.582, 8.755, 17.073], [5.701, 2.902, 15.738], [0.31, 4.748, 18.863], [5.639, 1.818, 22.962], [2.137, 9.88, 22.889], [0.376, 3.628, 17.185], [9.119, 9.079, 19.205], [3.882, 9.914, 20.935], [4.508, 1.546, 13.506], [1.597, 5.827, 12.737], [6.955, 5.952, 15.811], [0.785, 9.904, 15.512], [5.19, 8.473, 15.075], [2.179, 8.413, 11.066], [2.602, 3.667, 11.733], [8.859, 4.829, 13.616], [7.244, 9.372, 14.742], [9.119, 7.392, 16.687], [9.798, 8.673, 12.291], [9.018, 0.862, 12.87], [4.122, 2.898, 14.715], [5.816, 5.975, 18.516], [7.43, 5.188, 9.038]]}, "structure_after_r2SCAN": {"cell_angstrom": [10.5, 10.5, 28.0], "elements": "Si O O O O Si O Si O O O O O O O O Si O O O O Si Si O Si Si Si Si O O O O O O O O O Si O O O Si Si O O O Si O Si Si Si Si O O Si O O O O O O O Si Si O O Si Si O Si O O O O O O O Hf O O O O O O Hf Hf Hf Hf Hf Hf Hf O O Hf Hf Hf Hf Hf Hf Hf Hf Hf Hf O O O O O Hf O O O Hf O O Hf O O O O O O O O O O O O O Hf O O Hf O O O O O Hf O O O O O O O O Ti O Na O O Na Na Na Na Ti O Na", "tags": "000001100110010111111111100010001000000110111110011101001001010011111110221112121112121112222121111112212212211121221112221222122211222211122112111111111111111", "positions_angstrom": [[9.438, 1.567, 7.173], [3.667, 6.087, 7.333], [10.252, 8.343, 5.553], [7.912, 2.169, 7.326], [0.241, 3.894, 8.454], [2.625, 6.081, 14.105], [2.768, 9.287, 15.121], [0.986, 3.529, 7.081], [6.335, 0.138, 7.088], [6.26, 4.077, 13.412], [4.124, 0.855, 10.909], [3.45, 8.221, 8.856], [4.907, 9.695, 5.196], [1.29, 2.11, 10.354], [9.073, 8.654, 8.052], [3.898, 5.955, 11.147], [2.454, 5.254, 11.365], [6.384, 10.143, 10.407], [1.608, 5.519, 9.988], [3.953, 9.723, 12.865], [3.472, 4.717, 14.301], [5.44, 6.275, 10.815], [6.728, 3.64, 11.948], [3.611, 7.29, 13.634], [10.565, 5.179, 9.501], [6.342, 1.71, 7.443], [2.511, 9.424, 8.266], [1.383, 8.343, 5.756], [1.798, 6.604, 15.396], [2.467, 2.821, 7.204], [5.47, 8.047, 7.136], [5.261, 2.635, 6.627], [8.293, 3.188, 11.961], [9.355, 0.16, 6.393], [1.267, 4.969, 6.407], [10.402, 2.577, 6.317], [9.43, 6.233, 8.793], [3.481, 10.419, 5.608], [10.253, 1.352, 8.567], [1.766, 10.236, 9.413], [5.494, 6.446, 9.172], [2.72, 5.62, 6.086], [4.008, 8.756, 14.188], [9.838, 4.836, 10.906], [5.792, 1.79, 8.948], [5.862, 7.673, 11.478], [1.581, 2.522, 11.864], [7.583, 8.795, 5.808], [6.082, 9.27, 6.272], [5.652, 1.086, 10.396], [3.754, 0.789, 12.501], [9.408, 7.81, 9.405], [2.229, 6.995, 5.322], [10.141, 0.181, 11.046], [9.071, 9.065, 6.464], [2.196, 9.582, 5.038], [0.289, 3.099, 12.663], [1.453, 8.596, 7.362], [3.56, 4.339, 5.42], [8.032, 8.008, 10.265], [3.37, 10.364, 7.248], [0.205, 7.951, 10.266], [4.518, 7.212, 8.145], [3.714, 2.834, 6.107], [7.704, 9.39, 12.562], [6.422, 4.961, 10.976], [7.032, 8.859, 11.248], [9.562, 4.139, 12.355], [2.191, 1.245, 12.678], [0.508, 0.755, 9.886], [6.145, 2.289, 11.339], [3.457, 1.497, 5.177], [0.723, 10.252, 20.82], [4.227, 2.478, 21.028], [7.439, 8.855, 16.988], [2.361, 3.784, 19.163], [8.854, 2.751, 15.152], [7.726, 1.005, 22.409], [10.227, 9.692, 14.399], [7.722, 10.251, 20.822], [0.709, 1.334, 16.021], [6.12, 3.82, 19.203], [3.181, 2.278, 15.599], [5.974, 7.412, 22.84], [7.87, 5.254, 18.755], [4.225, 1.004, 22.408], [9.588, 2.542, 17.0], [7.581, 10.071, 18.551], [2.574, 7.642, 16.99], [2.474, 8.843, 21.305], [9.475, 3.596, 21.324], [9.472, 4.97, 22.794], [2.475, 2.155, 22.844], [7.635, 4.342, 14.954], [5.974, 8.842, 21.304], [0.804, 10.225, 18.714], [2.24, 2.514, 17.382], [6.22, 2.623, 17.589], [5.954, 7.439, 16.629], [4.208, 5.16, 18.548], [4.231, 10.026, 18.733], [7.723, 6.262, 22.419], [4.224, 6.262, 22.418], [2.428, 8.956, 19.197], [9.473, 7.411, 22.84], [5.973, 10.216, 22.772], [5.668, 0.824, 18.194], [2.472, 4.97, 22.793], [5.975, 3.594, 21.325], [4.228, 3.464, 17.563], [4.252, 8.706, 17.279], [10.831, 1.593, 18.402], [0.724, 6.261, 22.418], [2.273, 6.28, 18.457], [4.222, 5.002, 20.839], [0.725, 1.005, 22.408], [8.034, 1.369, 17.669], [5.992, 9.023, 19.273], [9.535, 6.279, 18.324], [0.723, 5.003, 20.838], [5.974, 4.97, 22.793], [7.724, 5.004, 20.838], [4.19, 6.263, 16.791], [0.724, 2.48, 21.029], [9.477, 10.215, 22.773], [2.473, 7.411, 22.838], [2.732, 0.774, 18.183], [4.224, 7.726, 21.023], [0.723, 7.725, 21.021], [9.474, 8.841, 21.305], [9.45, 3.831, 19.216], [7.882, 3.986, 17.154], [2.476, 3.594, 21.324], [9.475, 2.154, 22.846], [7.724, 7.725, 21.022], [7.726, 2.48, 21.03], [0.896, 9.07, 16.963], [5.972, 3.075, 15.647], [0.618, 5.06, 18.74], [5.977, 2.154, 22.847], [2.475, 10.217, 22.773], [0.679, 3.92, 17.073], [9.452, 9.395, 19.089], [4.219, 10.25, 20.82], [4.633, 1.758, 13.417], [1.742, 5.918, 12.68], [7.21, 6.185, 15.729], [1.048, 10.172, 15.369], [5.418, 8.594, 14.932], [2.269, 8.38, 11.07], [2.697, 3.695, 11.697], [9.045, 5.044, 13.566], [7.467, 9.569, 14.702], [9.438, 7.695, 16.519], [9.869, 8.765, 12.254], [9.101, 1.012, 12.844], [4.374, 3.125, 14.639], [6.126, 6.269, 18.424], [7.447, 5.113, 8.821]]}, "run_times": ["melt and quench of 2 cells with the learned potential PET-MAD, 64 runs (159 atoms): 2,550 to 6,234 s each on 4 vCPUs (AMD EPYC, Intel Xeon).", "r²SCAN relaxation, 128 runs (159 atoms): 99 to 938 s each on 16 vCPUs (AMD EPYC, Intel Xeon).", "HSE06 single point, 4 runs (159 atoms): 542 to 815 s each on 16 vCPUs (AMD EPYC, Intel Xeon)."]}